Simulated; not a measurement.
{"formula": "Cs2ScI5", "space_group": "I4mm", "property": "refractive index and optical absorption", "method": {"name": "r²SCAN+rVV10 by independent particles, moved to HSE06's gap, without excitons, local fields, phonons or spin–orbit coupling", "program": "dft", "known_error": "In our tests on 54 crystals with direct gaps over 1.2 eV, it missed the refractive index measured below the gap by 3% on average, while Abbe numbers were about a quarter too high, and absorption near the edge was often only half the measured."}, "notes": ["If p, d or f levels of I form a band edge, spin–orbit coupling mixes them, which can brighten a weak or forbidden transition, though not one that parity forbids.", "The onsets share the error of HSE06's gap. In our tests on 150 semiconductors to which it gave 1 to 4 eV, HSE06 missed the measured gap by 0.3 eV on average, and was up to about 1 eV too narrow in ionic ones.", "The remaining notes are on the crystal's structure and ground state.", "The gap of a halide in r²SCAN+rVV10 is typically 25 to 35% too narrow, by our tests.", "With spin–orbit coupling a gap in r²SCAN+rVV10 is usually too narrow, so it needn't be nearer the real one than the gap without."], "caution": "Some of these results are doubtful; see the notes after them.", "structure": {"cell": {"a": 8.562, "c": 10.701}, "sites": [["Cs", "4b", 0, 0.5, 0], ["Sc", "2a", 0, 0, 0.207], ["I", "2a", 0, 0, 0.9573], ["I", "8c", 0.2316, 0.2316, 0.2534]], "relaxed_in": "r²SCAN+rVV10", "starting_structure": "a calculated one from the Alexandria database"}, "values": {"refractive_index_at_long_wavelengths": 1.87, "electronic_permittivity": 3.51, "refractive_index_at_589_nm": 1.95, "refractive_index_at_589_nm_by_polarisation": {"across c": 1.96, "along c": 1.93}, "birefringence_at_long_wavelengths": 0.024, "birefringence_at_589_nm": 0.025, "abbe_number": 16, "onset_of_direct_absorption_at_1_per_μm_eV": 3.8, "onset_above_band_gap_eV": 0.13, "onset_of_direct_absorption_at_10_per_μm_eV": 3.9, "direct_absorption_at_589_nm_per_μm": 0, "efficiency_of_an_ideal_solar_cell_0.5_μm_thick_by_direct_absorption_percent": 0.4}, "ground_state": {"method": "r²SCAN+rVV10", "program": "dft", "energy_above_hull_meV_per_atom": 66, "magnetic_order": "none"}, "notes_on_the_results": {"notes": ["Every transition is moved up by 0.77 eV, which makes the least direct gap 3.67 eV, as in HSE06. That is also its band gap.", "The transition across r²SCAN+rVV10's least direct gap, at Γ, is weak: its Kane energy 2|p|²/m is 0.12 eV, as a mean over polarisations (0.18 across c and 0.00 along c). That is summed over the 3 transitions within about 0.03 eV of the lowest. The first transition at that point whose mean Kane energy is 1 eV or more lies 0.18 eV higher.", "The polarisations' onsets lie close together: their spread, from where one reaches 1 per μm to where all do, is 0.05 eV.", "Up to 11 eV, the mean ε₂, smoothed by 0.1 eV, has peaks of 3.5 at 4.2 eV, 2.9 at 5.5 eV, 4.4 at 7.4 eV and 4.6 at 8.3 eV.", "Spin–orbit coupling, which is left out, narrows the least direct gap by 0.28 eV, and may move the onsets by as much."]}, "run_times": {"this_property": ["HSE06 single point with band energies (8 atoms, 3×3×3 k-mesh, bands at 4 k-points): 37 s on 16 vCPUs (Intel Xeon).", "r²SCAN+rVV10 single point with independent-particle optics (8 atoms, 75 k-points, 126 bands, k·p interpolation between the k-points): 72 s on 4 vCPUs (Intel Xeon).", "r²SCAN+rVV10 single point with independent-particle optics (8 atoms, 75 k-points, 1 k-point for the optics, 29 empty bands): 62 s on 4 vCPUs (Intel Xeon).", "Together these used 19 vCPU-minutes."]}}